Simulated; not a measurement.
{"material": "amorphous SiO₂/largely crystalline HfO₂ with an oxide layer of 75% Al and 25% Ti", "family": "dipole layers between amorphous silica and largely crystalline hafnia", "design": {"dopant": "Al", "codopant": "Ti", "share": 25}, "added_cations_1e14_per_cm2": {"Al": 5.44, "Ti": 1.81}, "method": "Learned potentials made this structure. NEP89 quenched the two films, and PET-MAD relaxed them, and then, with every mass set to 25 u, melted the middle of the stack at 5000 K, held it at 3200 K for 4.5 ps, cooled it to 1400 K in 9 ps and then to 100 K, and relaxed it. r²SCAN at 500 eV (PAW, Γ point, dipole correction) then relaxed it for up to 12 steps, towards 0.12 eV/Å. Atoms tagged 0 stayed where the potentials put them, and those tagged 2 moved as one body. The undoped stacks' and crystalline oxides' values were calculated beforehand in the DFT code, with the same PAW files. A threshold shift is the vacuum step of a blank, which is the same stack with a layer of HfO₂, less this stack's.", "check_against_measurements": "This method missed its check: for six elements, differences between mean shifts were 0.32 V off, where 0.25 was allowed and predicting no change gives 0.44. That supports a large change's direction, and not its size. The other quantities are unchecked. Measured with Al alone, in other stacks: +40 mV for each 10¹⁴/cm² (Suarez-Segovia et al., IEEE Electron Device Letters), and +0.12 V for 0.56 nm of its oxide (Zheng et al., IEEE Transactions on Electron Devices, 2022). Measured with Ti alone, in other stacks: about +0.25 V for 1 nm of its oxide (Maeng et al., Applied Physics Letters 96, 082905, 2010).", "limits": "There is no silicon channel, gate metal or fixed charge, and the layer was put at the interface by hand. The potentials have no explicit long-range electrostatics. PET-MAD's energies favour large dipoles more than r²SCAN's do, so it probably exaggerates differences between layers. The slab's free faces can set its gap. The melt's height is fixed by an assumed volume for each oxide, which the added thickness mostly repeats.", "note": "This is one small glass. Its step scatters from glass to glass by 0.6 to 1.2 V, depending on the layer, so only the mean of many is a prediction. A state's shares are as the DFT code divides it among the atoms, and another division would give other shares.", "zero_of_the_shifts": "The blank only adds HfO₂ to HfO₂, which should shift nothing, yet its vacuum step lies 0.26 ± 0.05 V from that of the stack with no layer, for an unknown cause. So the zero of these shifts is unsure by about that much, and those from the blank were mostly more negative than the measured ones.", "threshold_shift_of_all_cells_V": {"mean": 0.167, "standard_error": 0.069, "cells": 128, "mean_from_the_stack_with_no_layer": 0.431}, "r2SCAN": {"vacuum_step_hafnia_less_silica_eV": -0.812, "slab_gap_eV": 2.881, "highest_filled_state_shares": {"Si": 0.0, "O": 0.96, "Hf": 0.04, "Al": 0.0, "Ti": 0.0}, "lowest_empty_state_shares": {"Si": 0.02, "O": 0.2, "Hf": 0.02, "Al": 0.0, "Ti": 0.77}, "threshold_shift_V": -0.804, "largest_force_left_eV_per_angstrom": 0.108, "dopants": {"Al": {"effective_coordination_number": 3.93, "oxygen_bond_angstrom": 1.765, "share_of_its_oxygens_on_Si": 0.3, "share_of_its_oxygens_on_Hf": 0.6}, "Ti": {"effective_coordination_number": 4.08, "oxygen_bond_angstrom": 1.83, "share_of_its_oxygens_on_Si": 0.38, "share_of_its_oxygens_on_Hf": 0.38}}, "Si_O_Si_bridges": 44, "oxygens_on_one_Si": 8, "O_O_bonds": 0}, "structure_from_the_learned_potentials": {"cell_angstrom": [10.5, 10.5, 29.0], "elements": "Si O Si O O O O O O Si O O O O Si Si O Si O Si O O O O Si O Si Si O O Si O O Si Si Si O O O Si O Si O O O Si Si Si Si O O O O O O O O O O O Si Si O O Si O O Si O O O O Hf O O O O O O O O O O O Hf Hf Hf O Hf O O O O O Hf Hf O O Hf O Hf O O O Hf O O O O Hf Hf O O Hf O O O O Hf Hf O O Hf Hf O O Hf O O Hf O O O Hf Hf O O O Hf O Hf O Hf O O Al O O O Ti O Al O O O Ti O Al O O Al Al O O Al", "tags": "111010101100101011100001100001100000100110101101111001101110001000011100111121222112111212221112212122221211222122212111211211122111122112212222111111111111111111111", "positions_angstrom": [[5.264, 8.46, 12.102], [10.49, 0.927, 10.574], [2.84, 9.77, 11.539], [9.895, 1.526, 6.42], [6.49, 2.772, 12.59], [2.95, 8.216, 5.698], [3.863, 9.065, 12.602], [3.954, 6.67, 9.123], [9.03, 3.602, 12.68], [0.088, 0.409, 12.13], [7.539, 0.433, 5.652], [5.524, 9.154, 5.623], [1.133, 6.925, 12.216], [8.316, 4.594, 8.064], [7.935, 9.445, 11.666], [4.426, 3.384, 8.946], [3.12, 2.588, 12.921], [7.206, 4.599, 9.189], [1.92, 2.603, 10.603], [0.412, 2.685, 6.963], [1.203, 8.597, 7.609], [1.874, 0.763, 8.588], [1.94, 2.366, 6.547], [7.188, 6.112, 9.797], [8.041, 6.327, 11.151], [10.326, 4.081, 6.398], [7.068, 9.426, 6.093], [8.041, 10.284, 8.693], [0.317, 2.795, 8.592], [5.341, 8.439, 10.481], [3.31, 3.811, 13.974], [9.375, 7.399, 7.644], [2.1, 6.208, 7.192], [9.219, 7.242, 6.026], [4.06, 9.236, 6.353], [2.875, 1.327, 7.398], [0.185, 1.529, 13.252], [3.12, 4.274, 8.618], [8.546, 5.795, 5.701], [7.615, 3.701, 11.962], [6.506, 9.575, 12.637], [1.636, 7.568, 6.42], [7.974, 7.851, 11.624], [5.764, 4.244, 8.593], [7.65, 3.564, 10.354], [3.302, 2.262, 11.36], [8.265, 1.59, 6.529], [4.126, 8.254, 9.372], [0.479, 6.714, 10.779], [4.468, 3.032, 10.534], [7.646, 10.137, 10.247], [0.289, 7.352, 5.493], [3.415, 0.221, 6.354], [9.573, 5.887, 10.958], [2.85, 8.88, 10.174], [9.588, 9.929, 8.357], [5.51, 8.584, 15.294], [3.557, 0.675, 11.204], [9.218, 10.034, 12.377], [7.849, 1.303, 8.107], [10.303, 8.498, 8.407], [2.657, 5.803, 8.667], [1.471, 5.942, 9.755], [7.112, 9.356, 7.725], [8.732, 4.411, 6.52], [4.313, 8.902, 7.904], [8.168, 8.371, 5.492], [0.997, 1.744, 9.598], [1.394, 9.938, 12.201], [0.009, 8.081, 9.966], [4.19, 2.051, 8.043], [7.878, 3.098, 6.027], [4.036, 1.038, 16.324], [3.163, 9.877, 15.698], [0.756, 5.76, 19.786], [4.392, 5.981, 19.887], [0.787, 4.258, 23.507], [3.081, 3.911, 18.671], [4.288, 4.259, 23.507], [0.788, 9.508, 23.508], [9.54, 1.849, 21.498], [1.605, 8.772, 17.434], [0.41, 3.054, 19.3], [7.788, 9.507, 23.507], [6.23, 6.682, 19.31], [9.111, 0.609, 15.93], [5.957, 1.226, 18.989], [4.289, 9.507, 23.507], [2.617, 5.796, 19.103], [6.039, 9.824, 21.688], [6.036, 1.851, 21.498], [9.539, 9.824, 21.687], [5.165, 7.524, 17.655], [10.038, 0.354, 17.767], [3.879, 7.659, 16.066], [2.537, 8.357, 23.078], [4.285, 7.067, 23.445], [3.071, 6.017, 17.227], [9.539, 3.108, 23.08], [5.374, 0.911, 14.683], [4.289, 5.692, 21.977], [7.79, 4.258, 23.508], [7.791, 7.066, 23.448], [4.29, 1.817, 23.454], [9.571, 4.762, 19.279], [2.538, 4.576, 21.689], [9.397, 2.758, 15.7], [2.181, 7.644, 14.878], [9.539, 4.572, 21.685], [6.039, 3.107, 23.081], [9.539, 8.356, 23.079], [7.716, 0.608, 19.873], [0.788, 7.066, 23.452], [4.29, 0.445, 21.982], [2.532, 7.103, 21.494], [0.126, 10.044, 15.286], [0.789, 1.817, 23.453], [10.3, 6.484, 14.796], [7.759, 3.492, 16.951], [6.7, 8.786, 17.172], [2.54, 1.855, 21.5], [4.17, 0.99, 19.84], [9.411, 1.529, 19.299], [2.538, 3.109, 23.082], [0.931, 0.529, 19.804], [9.212, 5.009, 17.304], [2.38, 2.153, 19.428], [6.04, 4.575, 21.69], [6.039, 7.1, 21.496], [4.556, 4.389, 16.926], [7.924, 5.764, 19.872], [8.023, 1.382, 14.211], [7.731, 1.511, 17.386], [7.79, 0.442, 21.98], [0.788, 5.694, 21.978], [6.976, 8.471, 19.096], [6.338, 3.462, 15.504], [7.788, 1.816, 23.45], [0.79, 0.444, 21.981], [5.036, 2.477, 17.666], [7.791, 5.691, 21.978], [9.542, 7.1, 21.496], [6.038, 8.357, 23.078], [2.54, 9.828, 21.69], [8.351, 7.672, 16.869], [9.426, 2.514, 13.91], [6.263, 4.93, 17.803], [3.575, 3.082, 15.478], [2.134, 4.876, 14.042], [8.936, 6.318, 15.894], [7.513, 5.774, 14.931], [1.51, 9.114, 15.666], [2.387, 1.086, 17.694], [5.513, 7.121, 12.904], [4.711, 4.459, 13.433], [5.922, 5.691, 13.961], [7.261, 5.33, 12.228], [6.463, 2.241, 14.226], [5.397, 10.457, 17.515], [8.288, 3.218, 19.04], [1.303, 6.417, 13.889], [1.18, 10.284, 18.158], [7.631, 9.825, 15.605], [4.779, 5.929, 15.442], [6.308, 9.924, 14.47]]}, "structure_after_r2SCAN": {"cell_angstrom": [10.5, 10.5, 29.0], "elements": "Si O Si O O O O O O Si O O O O Si Si O Si O Si O O O O Si O Si Si O O Si O O Si Si Si O O O Si O Si O O O Si Si Si Si O O O O O O O O O O O Si Si O O Si O O Si O O O O Hf O O O O O O O O O O O Hf Hf Hf O Hf O O O O O Hf Hf O O Hf O Hf O O O Hf O O O O Hf Hf O O Hf O O O O Hf Hf O O Hf Hf O O Hf O O Hf O O O Hf Hf O O O Hf O Hf O Hf O O Al O O O Ti O Al O O O Ti O Al O O Al Al O O Al", "tags": "111010101100101011100001100001100000100110101101111001101110001000011100111121222112111212221112212122221211222122212111211211122111122112212222111111111111111111111", "positions_angstrom": [[5.348, 8.443, 12.104], [10.521, 0.902, 10.57], [2.918, 9.761, 11.547], [9.895, 1.526, 6.42], [6.546, 2.79, 12.573], [2.95, 8.216, 5.698], [3.939, 9.037, 12.596], [3.954, 6.67, 9.123], [9.118, 3.561, 12.532], [0.154, 0.38, 12.121], [7.539, 0.433, 5.652], [5.524, 9.154, 5.623], [1.227, 6.954, 12.18], [8.316, 4.594, 8.064], [8.0, 9.437, 11.649], [4.426, 3.384, 8.946], [3.178, 2.607, 12.917], [7.202, 4.604, 9.178], [1.948, 2.574, 10.611], [0.412, 2.685, 6.963], [1.203, 8.597, 7.609], [1.874, 0.763, 8.588], [1.94, 2.366, 6.547], [7.215, 6.113, 9.788], [8.094, 6.325, 11.124], [10.326, 4.081, 6.398], [7.068, 9.426, 6.093], [8.041, 10.284, 8.693], [0.317, 2.795, 8.592], [5.389, 8.415, 10.476], [3.401, 3.834, 13.958], [9.375, 7.399, 7.644], [2.1, 6.208, 7.192], [9.219, 7.242, 6.026], [4.06, 9.236, 6.353], [2.875, 1.327, 7.398], [0.251, 1.508, 13.234], [3.12, 4.274, 8.618], [8.546, 5.795, 5.701], [7.668, 3.685, 11.907], [6.588, 9.576, 12.617], [1.636, 7.568, 6.42], [8.027, 7.847, 11.589], [5.764, 4.244, 8.593], [7.642, 3.544, 10.308], [3.339, 2.254, 11.362], [8.265, 1.59, 6.529], [4.161, 8.248, 9.375], [0.52, 6.733, 10.773], [4.487, 3.036, 10.529], [7.674, 10.146, 10.25], [0.289, 7.352, 5.493], [3.415, 0.221, 6.354], [9.626, 5.894, 10.954], [2.894, 8.886, 10.176], [9.588, 9.929, 8.357], [5.733, 8.621, 15.239], [3.628, 0.671, 11.219], [9.292, 9.994, 12.369], [7.849, 1.303, 8.107], [10.303, 8.498, 8.407], [2.657, 5.803, 8.667], [1.472, 5.936, 9.742], [7.112, 9.356, 7.725], [8.732, 4.411, 6.52], [4.313, 8.902, 7.904], [8.168, 8.371, 5.492], [1.007, 1.744, 9.599], [1.468, 9.931, 12.197], [0.029, 8.093, 9.963], [4.19, 2.051, 8.043], [7.878, 3.098, 6.027], [4.203, 1.052, 16.321], [3.367, 9.833, 15.741], [0.928, 5.821, 19.708], [4.57, 6.028, 19.81], [0.965, 4.32, 23.421], [3.219, 4.009, 18.622], [4.467, 4.321, 23.421], [0.966, 9.57, 23.421], [9.718, 1.911, 21.412], [1.694, 8.804, 17.439], [0.586, 3.121, 19.228], [7.966, 9.569, 23.42], [6.407, 6.726, 19.236], [9.308, 0.689, 15.862], [6.138, 1.333, 18.956], [4.468, 9.569, 23.421], [2.786, 5.922, 19.042], [6.217, 9.887, 21.601], [6.215, 1.914, 21.412], [9.718, 9.886, 21.6], [5.337, 7.608, 17.609], [10.189, 0.436, 17.703], [4.093, 7.703, 15.997], [2.716, 8.419, 22.992], [4.463, 7.129, 23.359], [3.255, 6.096, 17.167], [9.718, 3.17, 22.994], [5.492, 0.911, 14.657], [4.467, 5.754, 21.891], [7.969, 4.32, 23.422], [7.969, 7.128, 23.362], [4.468, 1.88, 23.368], [9.75, 4.828, 19.199], [2.716, 4.638, 21.603], [9.531, 2.828, 15.576], [2.34, 7.668, 14.851], [9.718, 4.634, 21.599], [6.217, 3.169, 22.994], [9.718, 8.418, 22.992], [7.897, 0.674, 19.787], [0.967, 7.128, 23.365], [4.468, 0.507, 21.896], [2.711, 7.165, 21.407], [0.327, 10.092, 15.265], [0.968, 1.879, 23.367], [10.431, 6.57, 14.707], [7.916, 3.583, 16.85], [6.88, 8.859, 17.144], [2.719, 1.917, 21.413], [4.341, 1.05, 19.77], [9.581, 1.617, 19.233], [2.717, 3.171, 22.996], [1.094, 0.598, 19.739], [9.408, 5.054, 17.228], [2.555, 2.223, 19.345], [6.218, 4.637, 21.603], [6.218, 7.162, 21.409], [4.683, 4.424, 16.898], [8.098, 5.81, 19.788], [8.107, 1.41, 14.148], [7.89, 1.616, 17.29], [7.968, 0.504, 21.894], [0.966, 5.756, 21.891], [7.205, 8.495, 19.036], [6.405, 3.46, 15.473], [7.967, 1.878, 23.363], [0.968, 0.506, 21.894], [5.133, 2.523, 17.638], [7.969, 5.753, 21.892], [9.72, 7.162, 21.409], [6.217, 8.419, 22.991], [2.718, 9.89, 21.604], [8.454, 7.666, 16.757], [9.503, 2.542, 13.813], [6.414, 4.967, 17.734], [3.686, 3.126, 15.453], [2.235, 4.912, 14.012], [9.091, 6.329, 15.814], [7.7, 5.592, 14.916], [1.679, 9.122, 15.671], [2.53, 1.125, 17.63], [5.647, 7.116, 12.909], [4.792, 4.486, 13.395], [6.064, 5.644, 13.938], [7.346, 5.316, 12.202], [6.548, 2.256, 14.204], [5.594, 10.53, 17.492], [8.452, 3.291, 18.959], [1.452, 6.472, 13.854], [1.311, 10.341, 18.115], [7.832, 9.891, 15.584], [4.979, 5.956, 15.407], [6.51, 9.981, 14.446]]}, "run_times": ["melt and quench of 2 cells with the learned potential PET-MAD, 64 runs (165 atoms): 2,324 to 6,083 s each on 4 vCPUs (AMD EPYC, Intel Xeon).", "r²SCAN relaxation, 128 runs (165 atoms): 109 to 715 s each on 16 vCPUs (AMD EPYC, Intel Xeon).", "HSE06 single point, 4 runs (165 atoms): 461 to 932 s each on 16 vCPUs (AMD EPYC, Intel Xeon)."]}